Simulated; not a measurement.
{"formula": "Y4FeGa12", "space_group": "Im-3m", "property": "Bader charges", "method": {"name": "r²SCAN, with Bader's analysis of the density", "program": "our DFT code", "known_error": "In our tests on over 100 crystals, our DFT code's and VASP's mean charges of an element differed by 0.01 e in the median, and by about 0.3 e at most, in perchlorates, where our DFT code's match a calculation with all the electrons."}, "notes": ["A Bader charge is not an oxidation state: in a salt it's usually smaller, and in an alloy it also counts how the atoms share the space.", "Our own script averages the atoms' charges, and gives any maximum of the density on a bond between two like atoms of a non-metal or metalloid to those atoms.", "Electrons between the atoms, as in an electride, count as an atom's unless the density has a maximum there.", "The remaining notes are on the crystal's structure and ground state.", "r²SCAN puts the magnetic metals Cr, Fe and Co too low in energy beside many of their compounds, so one that has been made can seem unstable, most of all where that element is among its competing phases.", "r²SCAN can give a metal moments that are too large, or that the real one lacks, and can choose the wrong order."], "structure": {"cell": {"a": 8.553}, "sites": [["Y", "8c", 0.25, 0.25, 0.25], ["Fe", "2a", 0, 0, 0], ["Ga", "12d", 0.25, 0, 0.5], ["Ga", "12e", 0.2898, 0, 0]], "relaxed_in": "r²SCAN", "starting_structure": "a measured one from the Crystallography Open Database"}, "values": {"mean_charges_e": {"Y": 1.54, "Fe": -0.09, "Ga": -0.51}, "mean_basin_volumes_Å3": {"Y": 15.4, "Fe": 14.9, "Ga": 19.7}}, "ground_state": {"method": "r²SCAN", "program": "our DFT code", "energy_above_hull_meV_per_atom": 21, "magnetic_order": "ferromagnetic"}, "run_times": {"this_property": ["Our DFT code, r²SCAN single point with Bader charges (17 atoms, 256 k-points, spin-polarised): 32 s on 16 vCPUs (AMD EPYC)."]}}